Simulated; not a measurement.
{"formula": "TeSe2", "space_group": "C2/m", "property": "lattice thermal conductivity", "of": {"temperature_K": 300}, "method": {"name": "harmonic phonons by finite displacements in r²SCAN+rVV10", "program": "Our DFT code for the forces and phonopy 4.13 for the interpolation, with our own scripts for the force constants and sums", "known_error": "In our tests of r²SCAN, 11 of 136 crystals with a measured structure had an imaginary mode, and in 7 crystals whose lowest mode was at 20i to 73i cm⁻¹, VASP's lay within 9 cm⁻¹ of it."}, "notes": ["The values leave out spin–orbit coupling.", "The remaining notes are on the crystal's structure and ground state.", "Without spin–orbit coupling, a narrow gap in r²SCAN+rVV10 of a compound of Sb, Te, Hg or Tl can be too wide as well as too narrow."], "caution": "Some of these results are doubtful; see the notes after them.", "structure": {"cell": {"a": 10.18, "b": 3.925, "c": 5.105, "beta": 109.18}, "sites": [["Te", "2a", 0, 0, 0], ["Se", "4i", 0.4044, 0, 0.5841]], "relaxed_in": "r²SCAN+rVV10", "starting_structure": "a calculated one from the Alexandria database"}, "values": {"conductivity_W_per_m_K": null}, "ground_state": {"method": "r²SCAN+rVV10", "program": "our DFT code", "energy_above_hull_meV_per_atom": 58, "magnetic_order": "none"}, "notes_on_the_results": {"notes": ["No conductivity was calculated, since the Boltzmann equation needs every phonon to be real.", "There are imaginary modes at 3 of the 6 wavevectors that were calculated. The lowest calculated mode is 42i cm⁻¹ at Γ. It has 55% of its kinetic energy on Te and 45% on Se, and moves the atoms mostly along b. Te moves furthest. So the crystal would distort at 0 K, unless zero-point motion prevents it. Heat can make such a structure stable, which harmonic phonons can't show.", "The remaining notes are on the crystal's structure and ground state.", "The crystal lies 58 meV per atom above another structure of this formula, one from the Materials Project in space group C2, whose strongest bonds, judged by their lengths, form chains."]}, "run_times": {"this_property": ["Our DFT code, r²SCAN+rVV10 single point, 9 runs (3 atoms, 640 k-points): 19 to 35 s each on 4 vCPUs (Intel Xeon), summing to 4.6 min.", "Our DFT code, r²SCAN+rVV10 single point, 26 runs (6 atoms, 320 k-points): 7 to 28 s each on 16 vCPUs, summing to 5.7 min.", "Our DFT code, r²SCAN DFPT permittivity and Born charges with their ground state (3 atoms, 240 k-points, 1,089-point k-mesh for the density and further k-points of its own for the field's response): 26 s on 16 vCPUs (Intel Xeon).", "phonopy, phonon spectrum and thermal properties from given force constants (3 atoms): 2 s on 4 vCPUs (AMD EPYC).", "phonopy, phonon density of states from given force constants (3 atoms): 1 s on 4 vCPUs (AMD EPYC).", "Together these used 1.9 vCPU-hours."]}}